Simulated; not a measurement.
{"formula": "CaP3", "space_group": "P-1", "property": "surface energy and work function", "of": {"face": "(0 1 0)", "termination": "Ca, with 2 P at 0.84 Å beneath it as cut"}, "method": {"name": "r²SCAN on a slab", "program": "our DFT code", "known_error": "In our r²SCAN tests, work functions were 0.2 eV too low on average and up to 0.7 (37 faces of 16 crystals), and five elements' mean surface energies within 21% of measurement; compounds' are untested."}, "notes": ["The surface stress is rough: in our test on one face of a metal, it went from 0.8 to 1.9 N/m with the mesh and the thickness.", "The cut breaks 19.2 Ca–P (3.03 to 3.28 Å) bonds per nm², for the two new faces together.", "The slab is bare and stoichiometric. A learned potential (PET-OMat) chose its cut and starting positions, from which r²SCAN relaxed it. A reconstruction may have been missed, and no other thickness was tried."], "caution": "Some of these results are doubtful; see the notes after them.", "values": {"surface_energy_J_per_m2": 0.52, "work_function_eV": null, "tensile_surface_stress_averaged_over_directions_N_per_m": -0.8, "outer_atoms_move_out_from_slab_middle_A": {"Ca": -0.5}}, "structure": {"cell": {"a": 5.592, "b": 5.658, "c": 5.682, "alpha": 69.72, "beta": 79.83, "gamma": 75.07}, "sites": [["Ca", "2i", 0.1775, 0.1404, 0.1447], ["P", "2i", 0.0993, 0.2999, 0.5967], ["P", "2i", 0.3729, 0.675, 0.8933], ["P", "2i", 0.4936, 0.3036, 0.4994]], "relaxed_in": "r²SCAN", "starting_structure": "a calculated one from the Materials Project", "slab": {"atoms": 24, "thickness_A": 15.6, "surface_cell": {"a": 5.59, "b": 5.68, "gamma": 100.2}}}, "ground_state": {"method": "r²SCAN", "program": "our DFT code", "energy_above_hull_meV_per_atom": 0, "magnetic_order": "none"}, "repeats": [{"of": "a slab", "report": ["Where the record gives no value, any figure that this repeat has for it isn't a value either.", "VASP repeated this slab, with its atoms where our DFT code left them. Its figures, with our DFT code's in brackets, are: surface energy 0.52 J/m² (0.52 J/m²); surface stress -0.8 N/m (-0.8 N/m).", "The two codes' agreement wouldn't mend a figure that has failed a check.", "Its runs were for 2 slabs together."]}], "notes_on_the_results": {"notes": ["The crystal has next to no gap, but the slab has one of 0.21 eV, and its Fermi level is taken at the middle of that. So its levels are unreliable, and aren't given as values.", "The remaining notes are on the crystal's structure and ground state.", "The ground state's bands, in r²SCAN, touch or overlap only slightly, and that functional can close a real gap."]}, "run_times": {"this_property": ["The learned potential PET-OMat, first guess at the structure, which DFT may not use (8 atoms): 17 s on 4 vCPUs (AMD EPYC).", "The learned potential PET-OMat, screening and relaxations of candidate slabs, 3 runs (at most 128 atoms): from 47 s (1 face) to 3.6 min (15 faces) on 16 vCPUs (AMD EPYC), summing to 5.2 min.", "Our DFT code, r²SCAN relaxation in a fixed cell, 5 runs (cell with vacuum): from 33 s (24 atoms, 49 k-points, 7 steps) to 92 s (48 atoms, 24 k-points, 7 steps) on 16 vCPUs (AMD EPYC), summing to 4.3 min.", "Our DFT code, r²SCAN single point, 9 runs: from 21 s (8 atoms, 1,300 k-points) to 90 s (48 atoms, 54 k-points, cell with vacuum) on 16 vCPUs (AMD EPYC), summing to 6.3 min.", "Our DFT code, r²SCAN single point with band energies, 4 runs (24 atoms, 100 k-points, bands at 38 k-points, cell with vacuum): 47 to 68 s each on 16 vCPUs (AMD EPYC), summing to 4.1 min.", "Together these used 5.3 vCPU-hours.", "These runs were for 5 cuts of its faces together."]}}